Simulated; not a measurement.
{"formula": "Ba2Ni2Cu", "space_group": "Immm", "property": "orbital make-up of the electronic states", "method": {"name": "r²SCAN, with Löwdin's projections of the states", "program": "our DFT code", "known_error": "In our tests on 61 crystals, our DFT code and VASP agreed within 0.05 eV on a centre and 1 point on a share nine times in ten, but another choice of orbitals often changes a share by 10 to 60% of itself, and typically moves a centre by 0.1 eV, or by 0.3 for an early metal's d and 0.7 for a metal's p."}, "notes": ["Our DFT code projects the states on free atoms' orbitals, made orthogonal by Löwdin's method, and our own script averages over energy, so counts and shares are approximate.", "A shell's centre is the mean energy of the middle 80% of its filled states, over all its element's atoms, and its marks are the means around their 10% and 90% points. Its count includes its share of the bonds, so a formally empty shell has one too.", "Energies are from the Fermi level, and states are counted down to −12 eV, or −17 for Ba 5p. A shell may have gaps between its marks, so its centre is a mean and needn't be a level. Weight in a distant band can pull a mark far out, and the centre too.", "Densities of states are of both spins, and are converged to about 5%, except beside narrow peaks and in dips. Those at the Fermi level are averaged over about 0.1 eV, so beside a steep edge they take in its tail.", "The rest of the states lies in shells that aren't named, such as most elements' outer s, or in no orbital, as between the atoms. Most metals' empty p shells aren't projected on, so their neighbours' counts and shares take in part of that weight.", "The empty d shell of Ba is projected on for the shares, and not for the counts.", "The d shell of Ba is wide enough to take in part of the neighbours' states, so its weight at the Fermi level can be too high.", "These states are calculated without spin–orbit coupling, which would split Ba 5p."], "caution": "The crystal's structure or ground state is in some doubt; see the notes after the results.", "structure": {"cell": {"a": 4.381, "b": 5.651, "c": 9.513}, "sites": [["Ba", "4i", 0, 0, 0.3135], ["Ni", "4g", 0, 0.2053, 0], ["Cu", "2b", 0, 0.5, 0.5]], "relaxed_in": "r²SCAN", "starting_structure": "a guess, made by putting other elements into a known structure and scaling its cell"}, "values": {"filled_shells": {"Ba 5p": {"electrons_per_atom": 6.0, "centre_eV": -13.89, "lower_mark_eV": -14.5, "upper_mark_eV": -13.4}, "Ni 3d": {"electrons_per_atom": 9.1, "centre_eV": -1.36, "lower_mark_eV": -2.5, "upper_mark_eV": -0.7}, "Cu 3d": {"electrons_per_atom": 9.8, "centre_eV": -2.85, "lower_mark_eV": -3.3, "upper_mark_eV": -1.8}}, "states_at_the_fermi_level_per_eV_per_atom": 0.42, "mean_states_per_eV_per_atom_in_ranges_from_the_fermi_level": {"−1.5 to 0 eV": 1.91, "−0.3 to 0 eV": 0.51, "0 to 0.3 eV": 0.44, "0 to 1.5 eV": 0.71}, "shares_at_the_fermi_level_percent": {"Ba 5d": 32, "Ni 3d": 31, "Cu 3d": 4, "the rest": 32}, "states_at_the_fermi_level_per_eV_per_atom_of_its_element": {"Ba 5d": 0.34, "Ni 3d": 0.33, "Cu 3d": 0.084}}, "ground_state": {"method": "r²SCAN", "program": "our DFT code", "energy_above_hull_meV_per_atom": 114, "magnetic_order": "none"}, "notes_on_the_results": {"notes": ["Within 1.5 eV of the Fermi level the density of states, per eV and atom and averaged over about 0.1 eV, is highest (3.96) at −1.00 eV. It stays above half of that from −1.73 to −0.73 eV, which reaches beyond those 1.5 eV. Within 1.5 eV of the Fermi level it is lowest (0.42) at the Fermi level.", "The remaining notes are on the crystal's structure and ground state.", "Another structure of this formula, one from Alexandria in space group R-3m, lies 110 meV per atom below the crystal."]}, "run_times": {"this_property": ["Our DFT code, r²SCAN single point with density of states, 2 runs (5 atoms, 9×9×9 k-mesh, 17×17×17 k-mesh for the density of states): 15 to 16 s each on 16 vCPUs (AMD EPYC).", "Of these, the runs added for the analysis of the shells (methods run: r²SCAN) used 4.3 vCPU-minutes.", "Of these, the runs added for the analysis of the Fermi level (methods run: r²SCAN) used 4.0 vCPU-minutes.", "A calculation may also rest on runs that weren't added for it."]}}